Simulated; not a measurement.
{"formula": "Co3NiSi8", "space_group": "Pm-3m", "property": "Raman spectrum", "method": {"name": "harmonic modes at Γ, from force constants by perturbation theory in r²SCAN", "program": "The DFT code, with our own scripts for the modes and their symmetries", "known_error": "In our tests on 8 metals, half of 23 measured Raman lines were met within 2.1%, but three were 13 to 15% off."}, "notes": ["The lines' areas aren't calculated.", "The k-points can move a metal's low modes far: in our tests a denser mesh raised one by half in one metal, and made a large imaginary one real in another."], "caution": "Some of these results are doubtful; see the notes after them.", "structure": {"cell": {"a": 5.324}, "sites": [["Co", "3c", 0, 0.5, 0.5], ["Ni", "1a", 0, 0, 0], ["Si", "8g", 0.2521, 0.2521, 0.2521]], "relaxed_in": "r²SCAN", "starting_structure": "an ordered model of a disordered alloy, made by putting other elements into a structure from the Materials Project or the Crystallography Open Database and relaxing it with the learned potential PET-OMat"}, "values": {"lines_allowed_by_symmetry": 4, "strongest_line_cm-1": null, "strongest_line_percent_of_area": null, "strongest_line_efficiency_1e-9_per_cm_per_sr": null, "total_efficiency_1e-9_per_cm_per_sr": null, "lines": [{"frequency_cm-1": 276, "symmetry": "T2g", "kinetic_energy_and_motion": "Si 100%; stretches Ni–Si and Co–Si"}, {"frequency_cm-1": 335, "symmetry": "T2g", "kinetic_energy_and_motion": "Si 100%"}, {"frequency_cm-1": 398, "symmetry": "A1g", "kinetic_energy_and_motion": "Si 100%; stretches Ni–Si"}, {"frequency_cm-1": 410, "symmetry": "Eg", "kinetic_energy_and_motion": "Si 100%; stretches Co–Si"}], "optical_modes_by_where_symmetry_allows_them": {"Raman": "A1g + Eg + 2T2g", "infrared": "4T1u", "neither Raman nor infrared": "A2u + Eu + T1g + 2T2u"}}, "ground_state": {"method": "r²SCAN", "program": "dft", "energy_above_hull_meV_per_atom": 0, "magnetic_order": "none"}, "notes_on_the_results": {"notes": ["In r²SCAN the crystal has no gap, so any laser would be in resonance.", "A separate calculation of its harmonic spectrum, by frozen waves, found no imaginary mode at its own wavevectors."]}, "run_times": {"this_property": ["r²SCAN DFPT Γ-point phonons with their ground state (12 atoms, 686 k-points): 3.7 min on 16 vCPUs (AMD EPYC)."]}}